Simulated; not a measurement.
{"formula": "SiS2", "space_group": "I2_12_12_1", "property": "electric field gradients and quadrupole couplings", "method": {"name": "r²SCAN", "program": "dft", "known_error": "In our tests on 74 crystals, 83 quadrupole couplings of various elements lay typically 10% from the measured ones, and within 25% four times in five, though small ones can be far off."}, "notes": ["The gradients are for atoms at rest. Vzz is the tensor's principal value of largest size. A coupling is the size of eQVzz/h, for the isotope's tabulated quadrupole moment Q (Stone, IAEA, INDC(NDS)-0833, 2021). A site's number counts its element's sites in the structure's order.", "The remaining notes are on the crystal's structure and ground state.", "The gap in r²SCAN is typically 20 to 30% too narrow, by our tests."], "caution": "Some of these results are doubtful; see the notes after them.", "values": {"sites": {"Si1": {"Vzz_1e21_V_per_m2": -0.78, "asymmetry": 0.65}, "Si2": {"Vzz_1e21_V_per_m2": -0.67, "asymmetry": 0.72}, "S1": {"Vzz_1e21_V_per_m2": -13.8, "asymmetry": 0.97, "Vzz_axis": "at 90° to its shortest bond (to Si)", "isotope": "33S", "quadrupole_coupling_size_MHz": 23.2, "highest_NQR_line_MHz": 13.3}, "S2": {"Vzz_1e21_V_per_m2": -15.9, "asymmetry": 0.7, "Vzz_axis": "at 87° to its shortest bond (to Si)", "isotope": "33S", "quadrupole_coupling_size_MHz": 26.6, "highest_NQR_line_MHz": 14.4}, "S3": {"Vzz_1e21_V_per_m2": -14.8, "asymmetry": 0.79, "Vzz_axis": "at 90° to its shortest bond (to Si)", "isotope": "33S", "quadrupole_coupling_size_MHz": 24.9, "highest_NQR_line_MHz": 13.7}}}, "structure": {"cell": {"a": 5.188, "b": 5.593, "c": 17.843}, "sites": [["Si", "4c", 0, 0.25, 0.0614], ["Si", "4c", 0, 0.25, 0.8122], ["S", "4a", 0.7284, 0, 0.25], ["S", "4b", 0.25, 0.488, 0], ["S", "8d", 0.237, 0.0214, 0.1282]], "relaxed_in": "r²SCAN", "starting_structure": "a calculated one from the Open Quantum Materials Database"}, "ground_state": {"method": "r²SCAN", "program": "dft", "energy_above_hull_meV_per_atom": 62, "magnetic_order": "none"}, "notes_on_the_results": {"notes": ["By Löwdin's projections, S1's p orbital along the axis of Vzz holds 1.78 electrons, and the two across it 1.39 each on average; S2's p orbital along the axis of Vzz holds 1.79 electrons, and the two across it 1.39 each on average; S3's p orbital along the axis of Vzz holds 1.78 electrons, and the two across it 1.39 each on average. These counts move charge from anions to cations, so they compare only between sites with like neighbours, and to about 0.03 electron. In our tests such counts followed large changes of a gradient, but not always those of about 10%.", "Where the asymmetry is near 1, Vzz's sign and axis say little.", "The remaining notes are on the crystal's structure and ground state.", "The crystal lies 62 meV per atom above another structure of this formula, one built by analogy with a form of GeS₂, in space group P2_1/c, whose strongest bonds, judged by their lengths, form layers.", "Another structure of this formula, a measured one (COD 1010272) in space group Ibam, whose strongest bonds, judged by their lengths, form chains, lies 60 meV per atom below the crystal."]}, "run_times": {"this_property": ["r²SCAN single point with electric field gradients (12 atoms, 147 k-points): 9 s on 4 vCPUs (AMD EPYC).", "r²SCAN single point (12 atoms, 147 k-points): 13 s on 4 vCPUs (AMD EPYC).", "Together these used 88 vCPU-seconds."]}}